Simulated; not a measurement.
{"formula": "Rb4Tc6S13", "space_group": "C2/c", "property": "Bader charges", "method": {"name": "r²SCAN, with Bader's analysis of the density", "program": "our DFT code", "known_error": "In our tests on over 100 crystals, our DFT code's and VASP's mean charges of an element differed by 0.01 e in the median, and by about 0.3 e at most, in perchlorates, where our DFT code's match a calculation with all the electrons."}, "notes": ["Sites are numbered by element in the order of the structure's list, and are given only where an element's atoms differ by 0.05 e or more.", "A Bader charge is not an oxidation state: in a salt it's usually smaller, and in an alloy it also counts how the atoms share the space.", "Our own script averages the atoms' charges, and gives any maximum of the density on a bond between two like atoms of a non-metal or metalloid to those atoms.", "The remaining notes are on the crystal's structure and ground state.", "The gap in r²SCAN is typically 20 to 30% too narrow, by our tests."], "values": {"mean_charges_e": {"Rb": 0.84, "Tc": 0.92, "S": -0.68}, "charges_of_unlike_sites_e": {"S1": -0.94, "S2": -0.51, "S3": -0.76, "S4": -0.56, "S5": -0.74, "S6": -0.74, "S7": -0.67}, "mean_basin_volumes_Å3": {"Rb": 28.6, "Tc": 12.7, "S": 28.0}}, "structure": {"cell": {"a": 9.772, "b": 16.83, "c": 14.064, "beta": 99.21}, "sites": [["Rb", "8f", 0.2314, 0.0301, 0.3395], ["Rb", "8f", 0.2354, 0.359, 0.3815], ["Tc", "8f", 0.1229, 0.2217, 0.0753], ["Tc", "8f", 0.1366, 0.2112, 0.8924], ["Tc", "8f", 0.1682, 0.348, 0.9805], ["S", "4e", 0, 0.8545, 0.25], ["S", "8f", 0.0489, 0.1906, 0.3218], ["S", "8f", 0.0492, 0.28, 0.5473], ["S", "8f", 0.064, 0.484, 0.9493], ["S", "8f", 0.1003, 0.0981, 0.9899], ["S", "8f", 0.1567, 0.3488, 0.1483], ["S", "8f", 0.1871, 0.3314, 0.8147]], "relaxed_in": "r²SCAN", "starting_structure": "a calculated one from the Materials Project"}, "ground_state": {"method": "r²SCAN", "program": "our DFT code", "energy_above_hull_meV_per_atom": 0, "magnetic_order": "none"}, "notes_on_the_results": {"notes": ["The basins leave out 3% of the cell, where the density is under 0.001 electrons per bohr³."]}, "run_times": {"this_property": ["Our DFT code, r²SCAN single point with Bader charges (46 atoms, 45 k-points): 61 s on 16 vCPUs (AMD EPYC)."]}}